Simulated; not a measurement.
{"what": "the O 1s XPS line at a defect", "defect": "interstitial H", "place": "4.1 Å into the amorphous SiO₂ from interface 2, amorphous InGaZnO₄ over amorphous SiO₂", "stack": "amorphous SiO₂ on amorphous InGaZnO₄", "series": ["XPS lines: interstitial H in a stack of amorphous SiO₂ on amorphous InGaZnO₄, by its depth at interface 2, amorphous InGaZnO₄ over amorphous SiO₂"], "model": "The clean cell has 245 atoms and is 11.0 × 11.0 Å in the plane. It repeats 14 Å of amorphous InGaZnO₄ and 12 Å of amorphous SiO₂, with no vacuum. The periodic stack has 14 Å of amorphous InGaZnO₄ and 12 Å of amorphous SiO₂, with two abrupt interfaces and no hydrogen. Both glasses were melted and quenched together, with walls to keep their cations from mixing, on the learned potential NEP89, and then annealed on the learned potential PET-MAD, while a restraint kept the layers from polarising along the normal. This one was chosen from 8 that r²SCAN relaxed, by their energies, gaps, built-in fields and odd coordinations. r²SCAN aged it by keeping whichever of 644 local disturbances lowered it, and relaxed its atoms and its period at a fixed area. The disorder of so small a cell leaves a built-in field of about 0.6 V/nm in the amorphous SiO₂, in r²SCAN. It is one model of many possible local structures.", "method": "XPS binding energies by ΔSCF in VASP 6.6.1, with plane waves to 420 eV and PAW potentials, in the screened hybrid HSE06, the meta-GGA r²SCAN and the GGA PBEsol, each self-consistent. A binding energy is the total energy with one core electron taken from one atom, less the ground state's, with the atoms held. The valence electrons relax about the hole. The hole is spherical and has no spin, and the other core electrons are frozen, so there are no multiplets, spin–orbit splittings, satellites or widths. The structures were relaxed beforehand in our DFT code's HSE06. The runs have the one k-point (¼, ¼, ¼). The electron leaves the cell, and the hole's periodic images are removed by this study's own solution of Komsa and Pasquarello's model, with the layers' calculated optical permittivities. That leaves a lone hole at its nearest interface, with the thick layer on each side going on for ever, and with any layer of under 8.5 Å between them as it is. No layer has free carriers. The defect has the lowest form that a search found near its site, from starts that were built by rule or proposed by learned potentials. It's named as it was built, and its bonds show what it became. Only a few of the added and near atoms have a hole. Most near ones were picked for a bond to an added atom or for the largest change of their potential in our DFT code, so they aren't typical. Each charge has the spin that a search for lower electronic states found in our DFT code, and keeps it with the hole. Of the charges that stayed at the defect, those given are up to three that HSE06 has lowest as the Fermi level crosses the upper half of the gap of amorphous InGaZnO₄, with the one at its top, and the neutral one of a bare O vacancy. None under −4 was tried, and those over +4 only for some impurities and added protons. The defect's own images are removed by that model too, with static permittivities, and its cell is lined up with the clean stack at the far atoms. The PAW files are Ga_d, H, In_d, O, Si_GW and Zn. VASP's warning from BRMIX comes once, as a charged cell's run starts from neutral atoms' densities, and is harmless there. Where mixing didn't settle, a run went on by direct minimisation, and any error from FEXCP is that first try's.", "known_errors": "Against measurements, this study's HSE06 values (r²SCAN's at metals) were off on average by 0.32 eV (28.4%) in 55 shifts of atoms at interfaces or defects (with the right sign in 50 of the 51 of 0.3 eV or more), 0.33 eV (12.1%) in 16 shifts between layers (with the right sign in 16 of the 16 of 0.3 eV or more) and 0.42 eV (42% of a typical shift of 1 eV) in 38 lines counted from another element's or from a metal's Fermi level. Our marks are 25% with nine right signs in ten for each of the first two groups, and 0.5 eV for the third. By those, the first misses. Without GeO₂'s values, whose miss led us to change Ge's PAW file, the first group was 0.29 eV (26.6%) off, and the first misses. 49 more measured values have no calculated one. A measured peak's assignment to a bonding is itself often inferred, and some were measured on another shell, as Ga's and Ge's 3d. Of the shifts in the first two groups, O's 12 were 0.50 eV (32.1%) off. As a test of the frozen core, HSE06's shifts between gas molecules were set against all-electron ΔSCF in PySCF: O 1s was, on average over 15 shifts, 0.02 eV (1%) off. In r²SCAN, a cell of twice the area moved six shifts in three clean stacks by up to 0.04 eV (4% of a shift of 1 eV), and a 4 × 4 mesh of k-points by up to 0.01. A shift between two layers includes this model's interface dipole. Its error can only be judged from the band offsets, which have the functional's own error too. In our DFT code's HSE06 its barrier for holes from amorphous InGaZnO₄ into amorphous SiO₂, as a mean over its interfaces, is 0.81 eV (51%) under one laboratory's measurement. Over this study's defects the size checks average 0.02, 0.03 and 0.07 eV at charges 0, ±1 and ±2 (about 9, 3 and 6% of the initial-state changes), though far-reaching forms have none. At ±3 and ±4, where few have one, the correction for the defect's images averages 0.4 eV (25%). No higher charge has one, so those are the least sure. ", "conventions": "A shift is positive where the binding energy is higher, and counts from a layer's mean line in the clean stack: O 1s from that of the amorphous InGaZnO₄. A mean line is that of the layer's regular inner atoms, with their mean initial state and the mean screening of up to three of them. A shift's initial-state part is that of the core's Kohn–Sham level in the ground state, and its final-state part is the rest, which comes from how the hole is screened. Each binding energy is calculated as a difference from the same line in a gas, and put on an absolute scale by the measured O 1s at 539.9 eV in H₂O (as given in Huang, J. Chem. Theory Comput., 20, 7990, 2024). A shift uses no measured value. The valence edge of amorphous InGaZnO₄ is its bulk's, at the layer's middle in the clean stack, in each functional's own bands, and a crystal's includes spin–orbit coupling. Its distance from this cell's last filled level is our DFT code's, with r²SCAN's for PBEsol. A measurement from the Fermi level is higher by that level's height over the edge. An IAO charge is an atom's charge in our DFT code's intrinsic atomic orbitals, in HSE06, without the hole. Atoms keep their numbers in the clean stack. A depth counts from the plane that divides two layers, which an interface's own atoms can lie on either side of. Interface 1 is amorphous InGaZnO₄ under amorphous SiO₂. Interface 2 is amorphous InGaZnO₄ over amorphous SiO₂. Added atoms follow the last. A change is an atom's binding energy with the defect, less its own in the clean stack. Places in Å count from the defect's centre, with z across the layers. A size check is what a cell of twice the area, relaxed again, would add to a line's initial-state part, going by the potential at that atom in our DFT code's HSE06. The values don't include it.", "mean_lines_of_the_clean_stack": [{"line": "O 1s", "layer": "amorphous InGaZnO₄", "inner_atoms": 48, "of_which_a_hole_counts_in_the_mean": 3, "shift_eV": "the zero", "O 1s binding energy from the valence edge of amorphous InGaZnO₄, eV": {"HSE06": 527.8, "r²SCAN": 528.65, "PBEsol": 529.04}, "standard_deviation_of_their_initial_state_shifts_in_PBEsol_eV": 0.29, "slope_of_the_layer's_initial_state_shifts_along_z_in_PBEsol_eV_per_nm": -0.1, "part of the line that is screening by the other layers, in the continuum model, eV": 0.04}, {"line": "O 1s", "layer": "amorphous SiO₂", "inner_atoms": 37, "of_which_a_hole_counts_in_the_mean": 3, "shift_eV": {"HSE06": 1.6, "r²SCAN": 1.64, "PBEsol": 1.53}, "O 1s binding energy from the valence edge of amorphous InGaZnO₄, eV": {"HSE06": 529.41, "r²SCAN": 530.29, "PBEsol": 530.57}, "standard_deviation_of_their_initial_state_shifts_in_PBEsol_eV": 0.22, "slope_of_the_layer's_initial_state_shifts_along_z_in_PBEsol_eV_per_nm": 0.53, "part of the line that is screening by the other layers, in the continuum model, eV": -0.09}], "the_same_atoms_in_the_clean_stack": [{"atom": "O93", "place": "3.3 Å into the amorphous SiO₂ from interface 2", "bonds_angstrom": {"Si166": 1.613, "Si154": 1.622}, "bond_angles_degrees": [130], "iao_charge": -0.92, "O 1s shift, eV": {"HSE06": 1.48, "r²SCAN": 1.5, "PBEsol": 1.41}, "parts_of_PBEsol's_shift_eV": {"initial_state": -0.36, "final_state": 1.77}}, {"atom": "O96", "place": "5.6 Å into the amorphous SiO₂ from interface 2", "bonds_angstrom": {"Si173": 1.592, "Si146": 1.607}, "bond_angles_degrees": [134], "iao_charge": -0.93, "O 1s shift, eV": {"HSE06": 1.47, "r²SCAN": 1.51, "PBEsol": 1.41}, "parts_of_PBEsol's_shift_eV": {"initial_state": -0.56, "final_state": 1.97}}], "with_the_defect": [{"charge": "+1", "net_spin_moment_mu_B": 0, "Fermi levels at which our DFT code's HSE06 has it lowest of the charges that stayed at the defect, in eV over the valence edge of amorphous InGaZnO₄ where that layer comes nearest, in a gap of 2.62 eV": [0.0, 2.62], "place": "4.1 Å into the amorphous SiO₂ from interface 2", "new_bonds_angstrom": {"O93–H246": 1.03}, "atoms_with_a_hole": [{"atom": "O93", "which": "bonded to the added H", "place": "3.4 Å into the amorphous SiO₂ from interface 2", "bonds_angstrom": {"H246": 1.027, "Si166": 1.724, "Si154": 1.74}, "bond_angles_degrees": [108, 121, 127], "iao_charge": -0.77, "O 1s shift, eV": {"HSE06": 4.67, "r²SCAN": 4.65, "PBEsol": 4.39}, "parts_of_PBEsol's_shift_eV": {"initial_state": 2.58, "final_state": 1.81}, "change_eV": {"HSE06": 3.19, "r²SCAN": 3.15, "PBEsol": 2.98}, "parts_of_PBEsol's_change_eV": {"initial_state": 2.93, "final_state": 0.05}, "size_check_eV": 0.03}, {"atom": "O96", "which": "1.5 Å from the defect's centre", "place": "5.4 Å into the amorphous SiO₂ from interface 2", "bonds_angstrom": {"Si173": 1.633, "Si146": 1.655}, "bond_angles_degrees": [131], "iao_charge": -0.9, "O 1s shift, eV": {"HSE06": 3.09, "r²SCAN": 3.11, "PBEsol": 2.96}, "parts_of_PBEsol's_shift_eV": {"initial_state": 1.16, "final_state": 1.8}, "change_eV": {"HSE06": 1.62, "r²SCAN": 1.6, "PBEsol": 1.55}, "parts_of_PBEsol's_change_eV": {"initial_state": 1.72, "final_state": -0.17}, "size_check_eV": 0.03}], "near_atoms_angstrom": {"H246": [0.0, 0.0, 0.0], "O93": [-0.73, 0.03, 0.72], "O96": [0.65, 0.23, -1.31], "Si166": [-2.19, 0.59, -0.01], "Si154": [-0.3, 0.1, 2.41], "O236": [-1.83, 0.66, -1.57], "Si146": [-0.54, 0.2, -2.47], "O126": [2.05, 1.42, 0.48], "Si173": [1.92, 1.23, -1.11], "O99": [0.87, -0.97, 2.53], "O82": [-2.33, 2.02, 0.72], "O193": [-0.69, -1.31, -2.91], "O71": [0.0, 1.59, 2.93], "O186": [-3.37, -0.39, 0.33], "O138": [-1.77, -0.17, 3.02], "O77": [1.56, 2.64, -1.73], "O84": [3.16, 0.46, -1.76]}, "PBEsol's initial-state changes of the near atoms' lines, with no hole, eV": {"O93 1s": 2.93, "O96 1s": 1.72, "Si166 2p": 1.35, "Si154 2p": 1.13, "O236 1s": 1.15, "Si146 2p": 1.15, "O126 1s": 0.77, "Si173 2p": 0.94, "O99 1s": 0.82, "O82 1s": 0.78, "O193 1s": 0.8, "O71 1s": 0.67, "O186 1s": 0.93, "O138 1s": 0.78, "O77 1s": 0.72, "O84 1s": 0.79}}], "agreement_of_the_functionals_on_the_changes": {"margin": 0.1, "all methods": {"on_each_atom's_sign": {"agree": 2, "disagree": 0}, "on_each_pair's_order": {"agree": 1, "disagree": 0}}, "r²SCAN against HSE06": {"on_each_atom's_sign": {"agree": 2, "disagree": 0}, "on_each_pair's_order": {"agree": 1, "disagree": 0}, "mean_difference": -0.03, "mean_absolute_difference_as_percent_of_the_mean_size": 1.2, "mean_absolute_difference_in_changes_between_atoms_as_percent_of_their_mean_size": 1.3}, "PBEsol against HSE06": {"on_each_atom's_sign": {"agree": 2, "disagree": 0}, "on_each_pair's_order": {"agree": 1, "disagree": 0}, "mean_difference": -0.14, "mean_absolute_difference_as_percent_of_the_mean_size": 5.8, "mean_absolute_difference_in_changes_between_atoms_as_percent_of_their_mean_size": 8.9}}, "median minutes for one hole on 32 CPUs, with each functional starting from the last one's orbitals": {"PBEsol": 7.0, "r²SCAN": 7.2, "HSE06": 71.1}, "run_times": ["single points of the ground state in VASP, in PBEsol, then r²SCAN, then HSE06, 2 runs (245 to 246 atoms): 4,713 to 7,822 s each on 32 vCPUs (AMD EPYC, Intel Xeon).", "single points with a core hole in VASP, in PBEsol, then r²SCAN, then HSE06, 9 runs (245 to 246 atoms): 3,239 to 8,041 s each on 32 vCPUs (AMD EPYC, Intel Xeon)."]}